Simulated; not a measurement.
{"formula": "Zr5Sn3", "space_group": "P6_3/mcm", "property": "phonon spectrum", "method": {"name": "harmonic phonons by finite displacements in r²SCAN", "program": "The DFT code for the forces and phonopy 4.13 for the interpolation, with our own scripts for the force constants and sums", "known_error": "In our tests on crystals that r²SCAN makes metals without moments, the entropy at 298 K was typically 2% from the measured one and at worst 13% too low (13 crystals), the highest optical frequency at Γ, without any longitudinal shift, typically 4% and at worst 14% (14), and the zone's boundary wasn't tested."}, "notes": ["The force constants are from frozen waves at 4 distinct wavevectors, on a superlattice that is at least 11 Å across.", "The electrons are smeared by 0.15 eV, which weakens any anomaly that comes from the Fermi surface.", "The sums over the modes are given whether or not the crystal survives to each temperature, and leave out anharmonicity, thermal expansion and the electrons' part.", "The k-points can move a metal's low modes far: in our tests a denser mesh raised one by half in one metal, and made a large imaginary one real in another.", "An instability that the Fermi surface causes between the calculated wavevectors could be missed, as could a weak one to a uniform strain.", "The Debye temperature is that of a Debye spectrum with the same mean frequency, and can lie far from the usual one, which rests on the sound waves.", "The dispersion's lines are in the reciprocal axes of the conventional cell, and run from Γ up to the wave that doubles the primitive cell. A point with * is interpolated, which is least sure for the lowest branches, and can make a real mode imaginary.", "The values leave out spin–orbit coupling."], "structure": {"cell": {"a": 8.521, "c": 5.795}, "sites": [["Zr", "4d", "1/3", "2/3", 0], ["Zr", "6g", 0.2484, 0, 0.25], ["Sn", "6g", 0.6089, 0, 0.25]], "relaxed_in": "r²SCAN", "starting_structure": "a calculated one from the Materials Project"}, "values": {"has_imaginary_modes": false, "highest_frequency_cm-1": 272, "optical_frequencies_at_gamma_cm-1": [73, 73, 80, 80, 91, 96, 96, 98, 108, 117, 117, 118, 118, 119, 133, 139, 139, 139, 143, 144, 144, 147, 147, 152, 152, 161, 163, 172, 173, 188, 188, 197, 197, 204, 204, 205, 205, 212, 214, 216, 216, 219, 219, 262, 272], "frequencies_at_zone_boundary_cm-1": {"M": [49, 51, 65, 69, 74, 79, 80, 83, 85, 89, 91, 94, 94, 110, 125, 128, 130, 134, 140, 140, 143, 145, 149, 152, 155, 155, 156, 158, 160, 160, 160, 160, 184, 187, 188, 191, 194, 201, 203, 205, 208, 213, 214, 222, 224, 226, 268, 269], "L": [76, 76, 78, 78, 92, 92, 94, 94, 106, 106, 107, 107, 114, 114, 121, 121, 122, 122, 124, 124, 130, 130, 136, 136, 148, 148, 152, 152, 155, 155, 183, 183, 185, 185, 194, 194, 195, 195, 205, 205, 207, 207, 220, 220, 225, 225, 225, 225], "A": [76, 76, 76, 76, 96, 96, 100, 100, 100, 100, 108, 108, 111, 111, 120, 120, 120, 120, 130, 130, 131, 131, 131, 131, 141, 141, 141, 141, 172, 172, 183, 183, 183, 183, 191, 191, 199, 199, 213, 213, 213, 213, 217, 217, 217, 217, 227, 227]}, "dispersion_cm-1": {"(ζ, 0, 0)": {"ζ = 0": [0, 0, 0, 73, 73, 80, 80, 91, 96, 96, 98, 108, 117, 117, 118, 118, 119, 133, 139, 139, 139, 143, 144, 144, 147, 147, 152, 152, 161, 163, 172, 173, 188, 188, 197, 197, 204, 204, 205, 205, 212, 214, 216, 216, 219, 219, 262, 272], "ζ = 1/4*": [30, 30, 57, 71, 75, 77, 77, 82, 91, 95, 98, 99, 104, 109, 116, 122, 130, 138, 139, 140, 140, 141, 145, 145, 153, 154, 155, 158, 161, 165, 166, 171, 180, 187, 187, 192, 204, 204, 205, 206, 210, 210, 214, 221, 222, 222, 265, 270], "ζ = 1/2": [49, 51, 65, 69, 74, 79, 80, 83, 85, 89, 91, 94, 94, 110, 125, 128, 130, 134, 140, 140, 143, 145, 149, 152, 155, 155, 156, 158, 160, 160, 160, 160, 184, 187, 188, 191, 194, 201, 203, 205, 208, 213, 214, 222, 224, 226, 268, 269]}, "(ζ, ζ, 0)": {"ζ = 0": [0, 0, 0, 73, 73, 80, 80, 91, 96, 96, 98, 108, 117, 117, 118, 118, 119, 133, 139, 139, 139, 143, 144, 144, 147, 147, 152, 152, 161, 163, 172, 173, 188, 188, 197, 197, 204, 204, 205, 205, 212, 214, 216, 216, 219, 219, 262, 272], "ζ = 1/3*": [58, 58, 58, 63, 63, 72, 83, 84, 84, 85, 85, 104, 116, 119, 119, 128, 128, 131, 140, 140, 141, 142, 149, 149, 150, 150, 155, 159, 160, 160, 165, 165, 184, 185, 186, 195, 195, 199, 199, 206, 211, 213, 213, 221, 221, 229, 269, 269], "ζ = 1/2": [49, 51, 65, 69, 74, 79, 80, 83, 85, 89, 91, 94, 94, 110, 125, 128, 130, 134, 140, 140, 143, 145, 149, 152, 155, 155, 156, 158, 160, 160, 160, 160, 184, 187, 188, 191, 194, 201, 203, 205, 208, 213, 214, 222, 224, 226, 268, 269]}, "(0, 0, ζ)": {"ζ = 0": [0, 0, 0, 73, 73, 80, 80, 91, 96, 96, 98, 108, 117, 117, 118, 118, 119, 133, 139, 139, 139, 143, 144, 144, 147, 147, 152, 152, 161, 163, 172, 173, 188, 188, 197, 197, 204, 204, 205, 205, 212, 214, 216, 216, 219, 219, 262, 272], "ζ = 1/4*": [42, 42, 71, 84, 84, 84, 84, 92, 98, 99, 99, 106, 116, 116, 119, 119, 121, 121, 129, 135, 135, 136, 136, 143, 143, 150, 150, 155, 162, 166, 172, 176, 181, 181, 194, 194, 205, 205, 210, 212, 212, 216, 216, 218, 219, 219, 242, 253], "ζ = 1/2": [76, 76, 76, 76, 96, 96, 100, 100, 100, 100, 108, 108, 111, 111, 120, 120, 120, 120, 130, 130, 131, 131, 131, 131, 141, 141, 141, 141, 172, 172, 183, 183, 183, 183, 191, 191, 199, 199, 213, 213, 213, 213, 217, 217, 217, 217, 227, 227]}}, "density_of_states": {"bin_width_cm-1": 20, "percent_of_modes": [0, 0, 2, 7, 12, 9, 15, 14, 6, 12, 12, 7, 1, 1]}, "mean_frequency_cm-1": 149, "mean_frequency_by_element_cm-1": {"Zr": 154, "Sn": 141}, "debye_temperature_of_the_mean_frequency_K": 287, "widest_gap_cm-1": 0, "zero_point_energy_meV_per_atom": 27.8, "vibrational_free_energy_meV_per_atom": {"50 K": 27, "100 K": 23, "200 K": 3, "298 K": -29, "600 K": -169, "1000 K": -415}, "vibrational_entropy_J_per_K_mol_atoms": {"50 K": 3.5, "100 K": 12.2, "200 K": 26.2, "298 K": 35.4, "600 K": 52.4, "1000 K": 65.1}, "isochoric_heat_capacity_J_per_K_mol_atoms": {"50 K": 7.9, "100 K": 17.1, "200 K": 22.5, "298 K": 23.8, "600 K": 24.6, "1000 K": 24.8}, "isochoric_specific_heat_at_298_K_J_per_g_K": 0.234, "mean_on_site_force_constant_N_per_m": {"Zr": 142, "Sn": 158}, "rms_displacement_along_one_axis_at_298_K_Å": {"Zr": 0.075, "Sn": 0.073}, "rms_displacement_along_one_axis_at_0_K_Å": {"Zr": 0.037, "Sn": 0.034}, "rms_displacement_by_axis_at_298_K_Å": {"Zr": {"c": 0.077, "perpendicular to c": 0.074}, "Sn": {"c": 0.079, "perpendicular to c": 0.069}}}, "ground_state": {"method": "r²SCAN", "program": "dft", "energy_above_hull_meV_per_atom": 0, "magnetic_order": "none"}, "notes_on_the_results": {"notes": ["The zone's boundary is listed only where a wave doubles the cell. The softest mode there has 51% of its kinetic energy on Zr and 49% on Sn, and moves the atoms mostly along c.", "The spectrum has no gap wider than 6 cm⁻¹."]}, "run_times": {"this_property": ["r²SCAN single point (16 atoms, 360 k-points): 58 s on 4 vCPUs (Intel Xeon).", "r²SCAN single point, 24 runs: from 59 s (16 atoms, 360 k-points) to 3.6 min (32 atoms, 180 k-points) on 16 vCPUs, summing to 54 min.", "phonopy, phonon spectrum and thermal properties from given force constants (16 atoms): 2 s on 4 vCPUs (AMD EPYC).", "phonopy, phonon density of states from given force constants (16 atoms): 1 s on 4 vCPUs (AMD EPYC).", "phonopy, phonon dispersion from given force constants (16 atoms): 1 s on 4 vCPUs (AMD EPYC).", "Together these used 14 vCPU-hours."]}}